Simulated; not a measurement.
{"fragment": "HCl", "formula": "HCl", "covered_by": "Cl*, 8 in the cell, or 7.9 a nm²", "face": "Ru(0001)", "about": "Part of a network of reactions for the thermal atomic layer deposition of Ru on itself. The slab was cut from the crystal at rev-vdW-DF2's lattice (a = 2.711, c = 4.276 Å), and is 6.4 Å thick, with its lowest 50% of atoms held. In rev-vdW-DF2's tests of this slab with Cl, CO and an adatom, a finer k-mesh than the energies' moved an energy of adsorption by up to 0.01 eV (0.5%), a wider cell (where the site was the same) by 0.01 eV (0.6%), and more held layers by 0.07 eV (3.3%), where the percentages are of those energies' mean size.", "method": "Plane-wave PAW DFT in our DFT code. rev-vdW-DF2 made the structures and vibrations, from starts that learned potentials proposed, and r²SCAN+rVV10, optB88-vdW and RPBE are single points on those structures. optB88-vdW is close kin to rev-vdW-DF2, so their agreement shows little. RPBE has no dispersion, so it binds large fragments too weakly, to the slab and to each other. A star marks what is adsorbed. Energies are electronic, with no zero-point energy unless they say so. PET-MAD ran with D3 dispersion. The slab is Ru64, with its lowest 32 atoms held, in a cell of 1.02 nm² by 25 Å, with a dipole correction. Its k-mesh is 2×2 shifted for structures and 3×3 shifted for energies, which are extrapolated from a Gaussian smearing of 0.2 eV. Each energy had a search for lower electronic states. rev-vdW-DF2's also tested for a magnet, and the other methods have spin only where it found one. In a bond or a structure the slab's atoms are marked (s) and the layer's (l), and z is from the slab's highest atom under the layer alone. Atoms count as bonded within 1.22 times the sum of their covalent radii plus 0.1 Å, and hollows of different stacking aren't told apart. Wavenumbers are with the slab held still, so by the reduced mass the stretch of a bond to one of its atoms is too low, by up to about half where that atom is much the lighter. The layer is held still too, so the stretch of a heavy atom's bond to one of its light atoms can be several times too low. The layer's copies are spectators, and whatever the equation names is added to them. Every structure has that same count, which stay whole on the slab but are arranged anew, and its energy is taken against the layer alone, as its own search arranged it, which needn't be the lowest way. What is added can squeeze the spectators into the rest of a small cell, which can cost more than on a wide face at this coverage. Only a metal atom that is added, bare or in a complex, may bond to spectators, and not if one of its ligands is their like. Any other bond to one counts as another species, and so as another step. Whether such a layer would form, or last at a process's temperature, isn't tested here.", "the_layer_alone_in_rev-vdW-DF2": {"copies_by_their_bonds": {"Cl to 3 Ru": 8}}, "known_errors": ["Against 9 binding energies of H, O and small molecules on Ru, Rh and Ir, derived from measurements, the mean absolute error was 0.33 eV (29% of the mean size) in rev-vdW-DF2, 0.49 (43%) in r²SCAN+rVV10, 0.33 (29%) in optB88-vdW and 0.29 (25%) in RPBE. In rev-vdW-DF2, all of them were too strong. RPBE's error is mostly that of NH₃ and two alkanes, which it binds too weakly or not at all. In rev-vdW-DF2, 7 differences between them of over 0.2 eV (0.61 on average) were 25% off, and 100% had the right sign. So rev-vdW-DF2 missed our pass mark (0.2 eV and 25%, with differences under 50% off and 85% right in sign). Trends between faces are barely tested. No measured case had a halogen, a precursor or a large ligand, or was on Mo or a compound.", "That check is of clean faces. Among spectators only two values were checked, water's binding among O on Ru and CO's barrier to burning among O on Rh (with 0.44 of a layer, against the measured 0.5), and the mean absolute error was 0.18 eV (20% of the mean size) in rev-vdW-DF2, 0.33 (37%) in r²SCAN+rVV10, 0.18 (21%) in optB88-vdW and 0.27 (30%) in RPBE. These are too few for a pass.", "A lower arrangement may exist. A fragment that is no step's reactant has seldom had such a start.", "Of 161 random states and tops on covered faces, a search twice as long from another seed found one lower by over 0.1 eV for 29 (18%), by 1.12 eV at most, and only a higher one for 25. It found one for 1 of the 2 that had none.", "In 14 random cases with no spin in the narrower cells, VASP's r²SCAN+rVV10 gave the saddles' heights over their two ends within 0.008 eV of this program's on average (1.0% of their mean size), and 0.04 eV at worst."], "search": "The learned potential PET-MAD relaxed 56 starts, and then 32 changes to the lowest. Some were set aside, as it bonded to a spectator (14 starts); it broke up (1 start). Another learned potential relaxed the lowest again. DFT relaxed 5 of the proposed structures.", "reaction": "HCl(g) → HCl*", "its_energy_eV": {"covered": {"rev-vdW-DF2": -0.16, "r²SCAN+rVV10": -0.17, "optB88-vdW": -0.21, "RPBE": 0.08, "range": "0.29 eV, 187% of their mean size (0.05 eV without RPBE)", "signs": "differ, but only by RPBE's"}, "clean": {"rev-vdW-DF2": -0.36, "r²SCAN+rVV10": -0.47, "optB88-vdW": -0.37, "RPBE": 0.12}}, "rise_from_the_clean_face_eV": {"rev-vdW-DF2": 0.2, "r²SCAN+rVV10": 0.3, "optB88-vdW": 0.16, "RPBE": -0.05, "range": "0.35 eV, 197% of their mean size (0.14 eV without RPBE)", "signs": "differ, but only by RPBE's"}, "in_rev-vdW-DF2": {"bonded": "it lies clear of the slab", "bonded_on_the_clean_face": "Cl to 1 Ru", "bonds_to_the_slab_Å": "none, and the nearest contact is 4.00 Å", "own_bonds_Å": {"Cl1–H2": 1.3}, "bader_charge_e": -0.02, "bader_charges_e": {"Cl1": -0.31, "H2": 0.29}, "work_function_eV": {"the_layer_alone": 5.5, "with_it": 5.92}, "wavenumbers_cm-1": "33 43 63 273 296 2675", "to_the_nearest_spectators_Å": ["H2–Cl(l) 2.34", "Cl1–Cl(l) 3.72", "Cl1–Cl(l) 3.72"], "structure_Å": "Cl1 0.00 0.00 4.64; H2 -0.81 -0.47 3.73; Cl(l) -2.39 -1.38 2.27; Cl(l) -1.24 2.23 1.93; Cl(l) 1.30 -2.19 1.93"}, "notes": ["HCl* is bound differently on the clean face (Cl to 1 Ru), so the two faces' values are of unlike states."], "doubts": ["Some of these results are doubtful; see the notes after them."], "notes_on_the_results": {"doubts": ["In rev-vdW-DF2 2 of 5 starts of HCl* on the clean face didn't stay as they were. The lowest of those became Cl* + H*, 1.99 eV below the given state, which may be short-lived."]}, "run_times": ["a search for a fragment's layers with the learned potential PET-MAD (77 atoms): 969 s on 16 vCPUs (AMD EPYC).", "anneals by molecular dynamics, and relaxations with a learned potential, and not DFT (72 atoms): 105 s on one shared H100.", "relaxations with a learned potential, and not DFT, 2 runs (72 to 74 atoms): 1 to 2 s each on one shared H100.", "rev-vdW-DF2 relaxation of a slab in our DFT code, 9 runs (72 to 74 atoms): 48 to 644 s each on 16 vCPUs (AMD EPYC, Intel Xeon).", "rev-vdW-DF2 single point on a slab in our DFT code, with a search for lower electronic states, 4 runs (72 to 74 atoms): 100 to 394 s each on 16 vCPUs (AMD EPYC, Intel Xeon).", "a search for a fragment's poses with the learned potential PET-MAD (66 atoms): 140 s on 16 vCPUs (AMD EPYC).", "a search for a fragment's poses among spectators with the learned potential PET-MAD (74 atoms): 234 s on 16 vCPUs (AMD EPYC).", "r²SCAN+rVV10 single point on a slab in our DFT code, with a search for lower electronic states, 2 runs (72 to 74 atoms): 160 to 520 s each on 16 vCPUs (AMD EPYC, Intel Xeon).", "optB88-vdW single point on a slab in our DFT code, with a search for lower electronic states, 2 runs (72 to 74 atoms): 58 to 154 s each on 16 vCPUs (AMD EPYC, Intel Xeon).", "RPBE single point on a slab in our DFT code, with a search for lower electronic states, 2 runs (72 to 74 atoms): 60 to 103 s each on 16 vCPUs (Intel Xeon).", "rev-vdW-DF2 force constants of an adsorbate by finite differences in our DFT code (74 atoms): 245 s on 16 vCPUs (Intel Xeon)."]}